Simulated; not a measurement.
{"formula": "Pd2Pt2Sn", "space_group": "C2/m", "property": "optical response and colour of a metal", "method": {"name": "r²SCAN", "program": "dft", "known_error": "In our tests on 21 metals, its reflectance near 633 nm missed the measured one by 4 percentage points in the median, but by 19 to 28 in copper, TiN and AuAl₂, and in an earlier test by 38 in VN."}, "notes": ["The spectrum is that of independent particles, without local fields or spin–orbit coupling. The free electrons' damping isn't calculated, but taken as 0.1 eV. The transitions between bands are smeared by 0.1 eV, and their lifetimes, which would smooth peaks and dips, are left out.", "A reflectance is a flat surface's at normal incidence, and the colour is that of its mirror reflection in daylight. They and ε are means over polarisations. The film is free-standing and has that mean ε, and the sunlight is AM1.5G. The sphere is far smaller than the wavelength, and a value for a range is a mean over photon energy.", "The lowest plasmon is taken as the first energy at which ε₁ rises through zero with an ε₂ under 2, or under 5 if that zero is sharp. The strongest peak of energy loss can lie far higher. Over 8 eV ε₁ often grazes zero, so the plasmon can be many eV wide, and another zero could have counted. Its energy hasn't been tested against measurement."], "structure": {"cell": {"a": 8.819, "b": 4.073, "c": 6.206, "beta": 134.34}, "sites": [["Pd", "4i", 0.1956, 0, 0.7965], ["Pt", "4i", 0.4009, 0, 0.6005], ["Sn", "2a", 0, 0, 0]], "relaxed_in": "r²SCAN", "starting_structure": "a calculated one from the Alexandria database"}, "values": {"unscreened_plasma_energy_of_free_electrons_eV": 5.56, "least_unscreened_plasma_energy_over_polarisations_eV": 5.32, "polarisation_of_plasmon_and_onset": "none, as they are those of the mean ε", "lowest_plasmon_eV": 21.32, "interband_onset_eV": null, "reflectance_percent": {"450 nm": 53, "550 nm": 61, "633 nm": 63, "650 nm": 63}, "permittivity_at_633_nm": {"ε1": -8.0, "ε2": 21}, "interband_ε2": {"0.5 eV": 59, "0.75 eV": 39, "1 eV": 32, "1.25 eV": 27, "1.5 eV": 25, "2 eV": 20, "3 eV": 10, "5 eV": 6.8}, "plasmonic_quality_−ε1/ε2_at_633_nm": 0.38, "colour_CIELAB": {"L*": 82, "a*": -1, "b*": 7, "C*": 8}, "sunlight_absorbed_by_an_opaque_piece_percent": 35, "daylight_through_a_10_nm_film_percent": 25, "width_of_hyperbolic_range_eV": 0.0, "absorption_of_a_small_sphere_in_water_um2_per_um3": {"400 to 700 nm": 19, "700 to 1350 nm": 4.9}, "mean_interband_ε2_from_800_to_2500_nm": 34}, "ground_state": {"method": "r²SCAN", "program": "dft", "energy_above_hull_meV_per_atom": 47, "magnetic_order": "none"}, "notes_on_the_results": {"notes": ["The free electrons' plasma energy is 5.56 eV (5.8 at 55° from a, 5.5 at 11° from c and 5.3 along b). The mean ε₁ first rises through zero at 4.30 eV, but with an ε₂ of 7.2 that is too damped to count as a plasmon. The lowest zero that is sharp, or has little loss, is the plasmon at 21.32 eV.", "The mean ε₂ of the transitions between bands is already over 1 at 0.3 eV, the lowest energy that is looked at, so no onset is given. A clear window, in which it stays under 1 just above the plasmon, is looked for only where the plasmon lies under 5 eV.", "At 633 nm, depending on the polarisation, the reflectance runs from 61 to 64%, a contrast of 3 points.", "The absorption of a small sphere of it in water has no strong, clear peak between 0.5 and 5 eV, but rises to 58 μm² per μm³ by 5 eV. The sphere's plasmon needs ε₁ near −3.5 and a small ε₂.", "From 6.36 eV to 7.24 eV, ε₁ is negative for one polarisation and positive for another, and that is the widest of several such stretches. But to count as hyperbolic it has to be larger in size than ε₂ in both, and no such range is 0.05 eV wide. Within that stretch it comes nearest at 6.80 eV, where ε is −0.86 + 6.3i at 33° from c and 0.63 + 6.0i along b."]}, "run_times": {"this_property": ["r²SCAN single point with independent-particle optics (5 atoms, 768 k-points, 384-point k-mesh for the optics, 91 bands, k·p interpolation between the k-points): 69 s on 4 vCPUs (AMD EPYC)."]}}